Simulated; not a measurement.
{"formula": "Nb5Mo4Au", "space_group": "P4/mmm", "property": "plasma frequency and Fermi velocity", "method": {"name": "r²SCAN", "program": "The DFT code and BoltzTraP2 26.3.1", "known_error": "In our tests on 28 metals, its plasma frequencies missed the measured ones by 13% in the median and were mostly too high, most of all in the magnets Fe and FeSn, at 1.7 and 2.6 times the measured."}, "notes": ["BoltzTraP2 interpolated the bands from 795 irreducible k-points. The sums over the Fermi surface are at 300 K, without spin–orbit coupling. The plasma frequency is Drude's, unscreened. All electrons are taken to have one mean free path λ, which isn't calculated. Correlations that make electrons heavier are left out."], "structure": {"cell": {"a": 3.25, "c": 16.053}, "sites": [["Nb", "1a", 0, 0, 0], ["Nb", "2g", 0, 0, 0.1987], ["Nb", "2g", 0, 0, 0.3918], ["Mo", "2h", 0.5, 0.5, 0.0994], ["Mo", "2h", 0.5, 0.5, 0.3002], ["Au", "1d", 0.5, 0.5, 0.5]], "relaxed_in": "r²SCAN", "starting_structure": "a calculated one from the Alexandria database"}, "values": {"plasma_frequency_eV": 4.72, "rms_fermi_velocity_1e5_m_per_s": 4.02, "resistivity_times_mean_free_path_1e-16_ohm_m2": 10.7, "lowest_plasma_frequency_eV": 4.42, "highest_plasma_frequency_eV": 4.85, "resistivity_times_mean_free_path_along_best_axis_1e-16_ohm_m2": 9.34, "resistivity_times_mean_free_path_along_worst_axis_1e-16_ohm_m2": 15.1}, "ground_state": {"method": "r²SCAN", "program": "dft", "energy_above_hull_meV_per_atom": 50, "magnetic_order": "none"}, "notes_on_the_results": {"notes": ["The plasma frequency is 4.85 eV in the ab plane and 4.42 along c, with a root mean square of 4.72. On their own k-mesh, these sums have 0.89 states per eV and atom at the Fermi level.", "The resistivity times λ is 9.34 × 10⁻¹⁶ Ω m² in the ab plane and 15.1 along c, with a harmonic mean of 10.7."]}, "run_times": {"this_property": ["r²SCAN single point with band energies (10 atoms, 288 k-points, bands at 56 k-points): 17 s on 4 vCPUs (AMD EPYC).", "r²SCAN single point with band energies, 6 runs (10 atoms, 288 k-points): from 8 s (bands at 128 k-points) to 30 s (bands at 795 k-points) on 16 vCPUs (AMD EPYC), summing to 1.7 min.", "BoltzTraP2, band interpolation and Boltzmann transport, 4 runs (10 atoms): from 6 s (15 bands, 56 irreducible k-points) to 12 s (15 bands, 795 irreducible k-points) on 4 vCPUs (AMD EPYC), summing to 33 s.", "Together these used 31 vCPU-minutes."]}}